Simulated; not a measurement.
{"formula": "SnIrSe", "space_group": "P2_1/c", "property": "electronic permittivity and Born charges", "method": {"name": "HSE06 perturbation theory, with the ions held, on the structure from r²SCAN", "program": "dft", "known_error": "In our tests of HSE06 on 19 crystals without moments, the electronic permittivity was typically 2% from the measured one, and at worst 35% too low."}, "notes": ["The indices and the reflectance, at normal incidence, hold well below the gap and above the vibrations, and the polarisability is by Clausius and Mossotti's relation. A single permittivity is a mean over directions, and the single index and the reflectance follow from the mean electronic permittivity. The principal indices are listed lowest first, and the birefringence is their spread.", "Tensors have x along a and y in the plane of a and b, and a Born tensor is that of the atom at its site's listed position, with a row for each direction of the field.", "The structure's stability wasn't tested in HSE06.", "The values leave out spin–orbit coupling."], "caution": "Some of these results are doubtful; see the notes after them.", "values": {"electronic_permittivity": 16.8, "refractive_index": 4.1, "principal_refractive_indices": [4.057, 4.118, 4.132], "birefringence": 0.074, "reflectance_below_the_gap": 0.37, "electronic_polarisability_Å3_per_formula_unit": 12.3, "electronic_permittivity_tensor": [[16.8, 0, 0.2], [0, 17.1, 0], [0.2, 0, 16.7]], "born_charges_e": [{"site": "Sn", "mean": 3.86, "tensor": [[3.88, -0.13, 0.52], [-0.25, 3.49, 0.23], [0.03, 0.18, 4.2]]}, {"site": "Ir", "mean": -5.04, "tensor": [[-5.16, 0.3, -1.08], [0.64, -4.19, -0.67], [-0.97, -0.3, -5.77]]}, {"site": "Se", "mean": 1.18, "tensor": [[1.28, 0.1, 0.56], [0.04, 0.7, 0.13], [0.94, 0.06, 1.57]]}]}, "structure": {"cell": {"a": 6.439, "b": 6.377, "c": 6.473, "beta": 113.08}, "sites": [["Sn", "4e", 0.142, 0.1392, 0.3804], ["Ir", "4e", 0.2891, 0.5062, 0.3026], ["Se", "4e", 0.3486, 0.6306, 0.6852]], "relaxed_in": "r²SCAN", "starting_structure": "a calculated one from the Alexandria database"}, "ground_state": {"method": "r²SCAN", "program": "dft", "energy_above_hull_meV_per_atom": 11, "magnetic_order": "none"}, "notes_on_the_results": {"notes": ["Where the gap without exact exchange is narrow or closed, as it is here, HSE06's electronic permittivity can be far off.", "The remaining notes are on the crystal's structure and ground state.", "At its size, the gap in r²SCAN is typically 20 to 40% too narrow, by our tests, and can be under half the real one."]}, "run_times": {"this_property": ["HSE06 single point (12 atoms, 36 k-points): 21 s on 16 vCPUs (Intel Xeon).", "HSE06 DFPT permittivity and Born charges with their ground state (12 atoms, 36 k-points, further k-points of its own for the field's response): 4.2 min on 32 vCPUs (Intel Xeon).", "Together these used 2.3 vCPU-hours."]}}